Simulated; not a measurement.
{"formula": "NaFe2Mo2O8(OH)·H2O", "space_group": "Cm", "property": "magnetic ground state among collinear orders", "method": {"name": "r²SCAN+U (U = 2.5 eV on Fe and 2.7 eV on Mo)", "program": "dft", "known_error": "On oxides and halides with a U in our tests, it told rightly whether a magnet has a net moment or is an antiferromagnet in 158 of 184, missed measured ordered moments by 0.3 μB on average, and gave an order to 10 of 11 that really have none. Its competing phases and elements may have used any of our builds. Put on one zero, their energies agreed within 0.13 meV per atom in nine of ten, but about one magnetic run in fifty ended in another state."}, "notes": ["The moments are spins alone, and a site's is that within a sphere whose radius is about 0.4 of its atom's shortest bond.", "In our tests on oxides, the gap in r²SCAN with a U missed measured ones by 0.5 eV on average, and was about as often too wide as too narrow."], "caution": "Some of these results are doubtful; see the notes after them.", "structure": {"cell": {"a": 9.506, "b": 6.414, "c": 7.614, "beta": 116.42}, "sites": [["Na", "2a", -0.0009, 0, -0.0017], ["Fe", "4b", 0.2458, 0.2441, 0.503], ["Mo", "2a", 0.4167, 0, 0.2091], ["Mo", "2a", 0.5819, 0, 0.7907], ["O", "2a", 0.1435, 0, 0.5773], ["O", "2a", 0.2584, 0, 0.9779], ["O", "2a", 0.3345, 0, 0.3829], ["O", "2a", 0.6707, 0, 0.6237], ["O", "2a", 0.7368, 0, 0.0256], ["O", "2a", 0.8477, 0, 0.4127], ["O", "4b", 0.0345, 0.2757, 0.2373], ["O", "4b", 0.4642, 0.2247, 0.7592], ["H", "2a", 0.1758, 0, 0.7185], ["H", "2a", 0.8112, 0, 0.2686], ["H", "2a", 0.9706, 0, 0.4795]], "relaxed_in": "r²SCAN+U (U = 2.5 eV on Fe and 2.7 eV on Mo)", "starting_structure": "a calculated one from the Materials Project"}, "values": {"magnetic_order": "antiferromagnetic", "kind_of_order_is_decided_in_this_method": true, "net_moment_μB_per_formula_unit": 0.0, "site_moments_μB": {"Fe": [3.44, -3.44]}, "list_of_orders": [{"order": "spins opposed in all of the Fe–Fe pairs at 3.13 Å, none at 3.28 Å, half at 4.75 Å and half at 6.95 Å", "energy_meV_per_magnetic_atom": -4.9}, {"order": "spins opposed in all of the Fe–Fe pairs at 3.13 Å, all at 3.28 Å, all at 4.75 Å and none at 6.95 Å", "energy_meV_per_magnetic_atom": -4.8}, {"order": "spins opposed in none of the Fe–Fe pairs at 3.13 Å, none at 3.28 Å, all at 4.75 Å and all at 6.95 Å", "energy_meV_per_magnetic_atom": -4.8}, {"order": "the ground state's order (spins opposed in all of the Fe–Fe pairs at 3.13 Å, all at 3.28 Å, all at 4.75 Å and all at 6.95 Å)", "energy_meV_per_magnetic_atom": -4.7}, {"order": "parallel spins", "energy_meV_per_magnetic_atom": 0}]}, "ground_state": {"method": "r²SCAN+U", "program": "dft", "energy_above_hull_meV_per_atom": 14}, "notes_on_the_results": {"notes": ["By their coarse meshes of k-points, the list's energies can be several meV off.", "Spins are opposed in all of the Fe–Fe pairs at 3.13 Å and in all at 3.28 Å. The spins form alternating (110) layers, 2.6 Å apart.", "This is the lowest state found from 11 collinear starts. The list's distances and energies, per Fe, are from rougher runs with fewer k-points, on the structure relaxed from parallel spins. With the full k-points, and relaxed only where that promised a gain, this state lies 4.7 meV per Fe below parallel spins. Relaxing this order promised next to no gain, so its structure is the one to which the parallel start relaxed. The order that is lowest in the list has no final run to set against this one, so the pattern of the opposed spins is in doubt. The list leaves out further states, from −4.7 up.", "The electrons with a U may settle in several states, and this is the lowest that a search found in this cell."]}}